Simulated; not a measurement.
{"formula": "LaZnPO", "space_group": "R-3m", "property": "band gap", "method": {"name": "HSE06, without phonons or spin–orbit coupling, but for the values that name the coupling", "program": "dft", "known_error": "In our tests on 150 semiconductors to which it gave 1 to 4 eV, HSE06 missed the measured gap by 0.3 eV on average, and was up to about 1 eV too narrow in ionic ones."}, "notes": ["Coordinates of k are in the reciprocal axes of the conventional cell."], "structure": {"cell": {"a": 4.029, "c": 31.559}, "sites": [["La", "6c", 0, 0, 0.1179], ["Zn", "6c", 0, 0, 0.3042], ["P", "6c", 0, 0, 0.3842], ["O", "6c", 0, 0, 0.1948]], "relaxed_in": "r²SCAN", "starting_structure": "a calculated one from the Alexandria database"}, "values": {"band_gap_eV": 1.95, "gap_type": "direct", "valence_top_at": "zone-boundary point k = (0, 0, 1.5)", "conduction_bottom_at": "zone-boundary point k = (0, 0, 1.5)", "least_direct_gap_eV": 1.95, "band_gap_with_spin_orbit_eV": 1.93}, "measured": ["Measured on LaZnPO (P4/nmm): band gap 1.5 eV (approximate)."], "ground_state": {"method": "r²SCAN", "program": "dft", "energy_above_hull_meV_per_atom": 0, "band_gap_eV": 1.45, "magnetic_order": "none"}, "notes_on_the_results": {"notes": ["The gap with spin–orbit coupling is HSE06's, less the 0.02 eV that the coupling takes from the gap in r²SCAN on this structure."]}, "run_times": {"this_property": ["HSE06 single point with band energies (8 atoms, 98 k-points, bands at 3 k-points): 18 s on 16 vCPUs (AMD EPYC).", "r²SCAN+SOC single point with band energies (8 atoms, 100 k-points, with a search for the band edges over many further k-points): 10 s on 16 vCPUs (AMD EPYC).", "Together these used 7.5 vCPU-minutes.", "Of these, the runs added for a study of the band edges with spin–orbit coupling (methods run: r²SCAN+SOC) used 2.7 vCPU-minutes.", "A calculation may also rest on runs that weren't added for it."]}}